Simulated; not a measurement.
{"material": "Nb(110) on LiAlO₂(100) (γ-LiAlO₂ structure)", "family": "metal films on oxides and halides", "design": {"metal": "Nb(110)", "substrate": "LiAlO2(100)"}, "interface": "Nb(110) on LiAlO₂(100) (γ-LiAlO₂ structure)", "metal_structure": "bcc", "model": "A clean film on a clean face, at 0 K. It is strained to a common cell with at least six of its atoms to a layer, and never to a smaller one or a multiple of that, even where the two lattices match, so it usually meets the face at many different sites. The work of adhesion is the work to part them, or twice the metal's surface energy if that is less. The contact angle follows from it by the Young–Dupré equation.", "method": "r²SCAN+rVV10 with PAW, in the DFT code. The learned potential PET-MAD searched for the face's reconstruction and the film's placing, and DFT relaxed the lowest that it found, with the ceramic's lower half held and the film's outer layers rigid. There is no dipole correction. The search had left different reconstructions on the slab's top and its underside, and the film was laid on each. The first is the top's, and the second is the underside's, copied to the top. The work is counted from the more stable interface, which is the second, to the lower of the two bare slabs and of the two free films. The structures, the distances and the work before the sides relax are that interface's. The ceramic's surface energy is that of a slab with the lower of those two reconstructions on both sides, by r²SCAN+rVV10, with its own PAW datasets and a smooth cutoff centred on 540 eV. The metal's surface energy is for the film's own strain, by r²SCAN+rVV10, with its own PAW datasets and a smooth cutoff centred on 330 eV. The crystal was strained in the plane as the film is, and its planes' spacing was relaxed. A slab of eight such planes, with one cell in the plane and so no room to reconstruct, was relaxed, and counted from that crystal. With no strain that method gives 2.49 J/m², against 2.48 at 450 eV in the DFT code. Each material's crystal and the ceramic's surface energy were calculated once beforehand, and aren't among this design's timed runs. The crystals are from the DFT code.", "check_against_measurements": {"summary": "The work of adhesion was compared with published wetting, mostly read at second hand (Harding 1970, Ogino 1973, Li 1992, Gladkikh 2015, and others). Nearly all is of liquid drops, whose works were divided by 0.78, the median ratio of the liquids' measured tensions to the calculated surface energies. On 46 pairs, changes were 0.73 J/m² off, against 0.84 for predicting none, but changes of substrate alone were no better than predicting none, and Fe, Co and Ni on silica came out about 1 J/m² too low. So the least change is supported only for a change of metal. A single contact angle, fitted to all pairs, does better, at 0.60. Pairs that reacted in the laboratory were left out, though some are allowed here, such as Ti on MgO. The angle was not scored, and the height and the barrier are unchecked. Three pairs that were found later, on Y₂O₃ and BaTiO₃, were missed by 0.4 to 0.6 J/m², and leave those figures nearly as they are. Only 16 of the listed crystals were compared, so the rest are unchecked, as are films of Sb, Bi and compounds.", "properties": {"work of adhesion": {"bar": "missed, with an error in a change of 0.73 J/m² where at most 0.45 was allowed, and 73% of signs right where 80% were needed", "least_change_taken_as_resolved": "0.8 J/m²"}}, "failed": {"a work of adhesion's change between two substrates": "an error in a change of 0.68 J/m², against a bar of 0.45 and 0.60 for predicting no change"}}, "caution": "Some of these results are doubtful; see the notes after them.", "work_of_adhesion_J_per_m2": 1.53, "work_to_part_J_per_m2": 1.53, "work_to_part_before_sides_relax_J_per_m2": 3.07, "work_to_part_by_PET_MAD_J_per_m2": null, "given_back_as_sides_relax_J_per_m2": {"film": 0.29, "ceramic": 1.25}, "contact_angle_degrees": 112, "metal_surface_energy_J_per_m2": 2.44, "ceramic_surface_energy_mean_of_both_faces_J_per_m2": 1.15, "first_layer_above_highest_ceramic_atom_angstrom": 2.03, "first_layer_to_nearest_ceramic_atom": {"Nb–O": {"least_angstrom": 2.04, "mean_angstrom": 2.75, "film_atoms": 9, "film_atoms_near_the_least": 4, "near_means_within_angstrom": 0.35}, "Nb–Al": {"least_angstrom": 2.78, "mean_angstrom": 3.12, "film_atoms": 9, "film_atoms_near_the_least": 6, "near_means_within_angstrom": 0.35}, "Nb–Li": {"least_angstrom": 2.82, "mean_angstrom": 3.24, "film_atoms": 9, "film_atoms_near_the_least": 3, "near_means_within_angstrom": 0.35}}, "in_the_top_angstrom_of_a_cell_of_the_bare_face": "4 O, 2 Li and 2 Al, for the reconstruction under the film", "area_angstrom2": 64.1, "film_principal_strains": [-0.0075, -0.0654], "angle_as_laid_between_film_shortest_in_plane_bond_and_face_shortest_repeat_degrees": 31.2, "k_mesh": [5, 2, 1], "electron_barrier_with_HSE06_edges_eV": 2.14, "ceramic_HSE06_gap_on_its_mesh_eV": 6.6, "barrier_range_over_the_middle_atoms_eV": 0.63, "barrier_definition": "The bulk's HSE06 conduction edge, lined up on the electrostatic potential at the slab's middle atoms, less the slab's r²SCAN+rVV10 Fermi level. The range is the span of those atoms' line-ups. That span is between single sites of a thin, relaxed slab, and isn't the mean's error. In 173 test designs the innermost atoms alone moved the mean by at most about 0.25 eV.", "crystals": ["LiAlO₂ is indexed in P41212, with a = 5.143 Å, c = 6.233 Å, as DFT relaxed it. It started from the Crystallography Open Database's entry 4002659, which PET-MAD relaxed first."], "structure_relaxed_by_PET_MAD": {"cell_angstrom": [[5.143, 0.0, 0.0], [0.0, 12.466, 0.0], [0.0, 0.0, 29.028]], "elements": ["O", "O", "Al", "Al", "Li", "Li", "O", "O", "O", "O", "Li", "Li", "Al", "Al", "O", "O", "O", "O", "Al", "Al", "Li", "Li", "O", "O", "O", "O", "Li", "Li", "Al", "Al", "O", "O", "O", "O", "Al", "Al", "Li", "Li", "O", "O", "O", "O", "Li", "Li", "Al", "Al", "O", "O", "O", "O", "Al", "Al", "Li", "Li", "O", "O", "O", "O", "Li", "Li", "Al", "Al", "O", "O", "Nb", "Nb", "Nb", "Nb", "Nb", "Nb", "Nb", "Nb", "Nb", "Nb", "Nb", "Nb", "Nb", "Nb", "Nb", "Nb", "Nb", "Nb", "Nb", "Nb", "Nb", "Nb", "Nb", "Nb", "Nb", "Nb", "Nb", "Nb", "Nb", "Nb", "Nb", "Nb", "Nb", "Nb", "Nb", "Nb"], "positions_angstrom": [[3.556, 4.711, 5.5], [3.556, 10.944, 5.5], [1.791, 1.472, 5.856], [1.791, 7.705, 5.856], [1.772, 4.626, 5.553], [1.772, 10.859, 5.553], [3.462, 1.396, 5.662], [3.462, 7.628, 5.662], [0.86, 0.061, 5.994], [0.86, 6.294, 5.994], [4.214, 3.12, 5.992], [4.214, 9.353, 5.992], [4.23, 12.344, 6.153], [4.23, 6.111, 6.153], [1.057, 2.955, 6.252], [1.057, 9.188, 6.252], [4.117, 6.112, 7.959], [4.117, 12.345, 7.959], [0.855, 3.137, 8.02], [0.855, 9.37, 8.02], [0.889, 12.423, 8.099], [0.889, 6.19, 8.099], [4.273, 3.225, 8.186], [4.273, 9.458, 8.186], [1.718, 4.545, 8.563], [1.718, 10.778, 8.563], [3.53, 1.558, 8.671], [3.53, 7.791, 8.671], [3.472, 4.675, 8.729], [3.472, 10.908, 8.729], [1.504, 1.688, 8.777], [1.504, 7.921, 8.777], [3.642, 4.786, 10.493], [3.619, 11.032, 10.486], [1.688, 1.564, 10.554], [1.669, 7.79, 10.537], [1.651, 4.655, 10.622], [1.612, 10.903, 10.598], [3.438, 1.442, 10.723], [3.416, 7.663, 10.724], [0.85, 0.142, 11.169], [0.866, 6.346, 11.115], [4.239, 3.124, 11.268], [4.159, 9.354, 11.198], [4.235, -0.012, 11.282], [4.259, 6.225, 11.262], [1.144, 2.959, 11.489], [1.03, 9.207, 11.376], [4.106, 6.111, 13.015], [3.978, 12.303, 13.021], [0.964, 3.099, 13.26], [0.792, 9.304, 13.129], [0.923, 0.022, 13.217], [0.947, 6.222, 13.192], [4.34, 3.252, 13.32], [4.168, 9.46, 13.255], [1.805, 4.587, 13.808], [1.583, 10.764, 13.77], [3.475, 1.509, 13.725], [3.391, 7.761, 13.642], [3.592, 4.725, 13.949], [3.4, 10.912, 13.95], [1.543, 1.696, 14.203], [1.5, 7.882, 13.89], [7.04, 5.031, 16.107], [4.759, 3.685, 16.433], [7.675, 2.271, 16.251], [6.641, 7.846, 15.921], [4.256, 6.411, 16.373], [6.276, 10.713, 16.012], [9.075, 9.255, 16.346], [5.543, 13.435, 16.169], [8.48, 12.008, 16.559], [8.572, 4.414, 18.731], [6.32, 3.007, 18.72], [4.055, 1.634, 18.764], [8.04, 7.18, 18.683], [5.738, 5.777, 18.702], [7.514, 9.928, 18.686], [5.222, 8.532, 18.691], [6.914, 12.725, 18.734], [4.686, 11.284, 18.752], [7.195, 5.089, 21.197], [4.91, 3.704, 21.197], [7.767, 2.319, 21.197], [6.624, 7.859, 21.197], [4.338, 6.474, 21.197], [6.052, 10.629, 21.197], [8.909, 9.244, 21.197], [5.481, 13.4, 21.197], [8.338, 12.014, 21.197], [8.624, 4.396, 23.528], [6.338, 3.011, 23.528], [4.052, 1.626, 23.528], [8.052, 7.167, 23.528], [5.767, 5.782, 23.528], [7.481, 9.937, 23.528], [5.195, 8.552, 23.528], [6.91, 12.707, 23.528], [4.624, 11.322, 23.528]]}, "structure_relaxed_by_DFT": {"cell_angstrom": [[5.143, 0.0, 0.0], [0.0, 12.466, 0.0], [0.0, 0.0, 29.028]], "elements": ["O", "O", "Al", "Al", "Li", "Li", "O", "O", "O", "O", "Li", "Li", "Al", "Al", "O", "O", "O", "O", "Al", "Al", "Li", "Li", "O", "O", "O", "O", "Li", "Li", "Al", "Al", "O", "O", "O", "O", "Al", "Al", "Li", "Li", "O", "O", "O", "O", "Li", "Li", "Al", "Al", "O", "O", "O", "O", "Al", "Al", "Li", "Li", "O", "O", "O", "O", "Li", "Li", "Al", "Al", "O", "O", "Nb", "Nb", "Nb", "Nb", "Nb", "Nb", "Nb", "Nb", "Nb", "Nb", "Nb", "Nb", "Nb", "Nb", "Nb", "Nb", "Nb", "Nb", "Nb", "Nb", "Nb", "Nb", "Nb", "Nb", "Nb", "Nb", "Nb", "Nb", "Nb", "Nb", "Nb", "Nb", "Nb", "Nb", "Nb", "Nb"], "positions_angstrom": [[3.556, 4.711, 5.5], [3.556, 10.944, 5.5], [1.791, 1.472, 5.856], [1.791, 7.705, 5.856], [1.772, 4.626, 5.553], [1.772, 10.859, 5.553], [3.462, 1.396, 5.662], [3.462, 7.628, 5.662], [0.86, 0.061, 5.994], [0.86, 6.294, 5.994], [4.214, 3.12, 5.992], [4.214, 9.353, 5.992], [4.23, 12.344, 6.153], [4.23, 6.111, 6.153], [1.057, 2.955, 6.252], [1.057, 9.188, 6.252], [4.117, 6.112, 7.959], [4.117, 12.345, 7.959], [0.855, 3.137, 8.02], [0.855, 9.37, 8.02], [0.889, 12.423, 8.099], [0.889, 6.19, 8.099], [4.273, 3.225, 8.186], [4.273, 9.458, 8.186], [1.718, 4.545, 8.563], [1.718, 10.778, 8.563], [3.53, 1.558, 8.671], [3.53, 7.791, 8.671], [3.472, 4.675, 8.729], [3.472, 10.908, 8.729], [1.504, 1.688, 8.777], [1.504, 7.921, 8.777], [3.65, 4.781, 10.485], [3.623, 11.03, 10.479], [1.696, 1.558, 10.558], [1.68, 7.785, 10.535], [1.667, 4.653, 10.638], [1.623, 10.903, 10.615], [3.448, 1.43, 10.705], [3.43, 7.655, 10.683], [0.857, 0.139, 11.18], [0.88, 6.34, 11.115], [4.237, 3.124, 11.271], [4.158, 9.351, 11.187], [4.237, -0.022, 11.29], [4.266, 6.223, 11.252], [1.177, 2.961, 11.489], [1.049, 9.205, 11.362], [4.098, 6.124, 12.992], [3.956, 12.293, 13.018], [0.965, 3.115, 13.256], [0.774, 9.302, 13.109], [0.92, 0.037, 13.241], [0.938, 6.231, 13.197], [4.344, 3.272, 13.268], [4.155, 9.464, 13.176], [1.817, 4.582, 13.841], [1.556, 10.75, 13.782], [3.457, 1.525, 13.677], [3.386, 7.767, 13.637], [3.621, 4.742, 13.956], [3.391, 10.882, 13.946], [1.521, 1.733, 14.23], [1.479, 7.906, 13.913], [7.031, 5.038, 16.106], [4.779, 3.708, 16.437], [7.714, 2.276, 16.252], [6.615, 7.855, 15.951], [4.265, 6.428, 16.412], [6.224, 10.716, 16.001], [9.005, 9.263, 16.422], [5.504, 13.467, 16.199], [8.434, 12.038, 16.516], [8.569, 4.411, 18.738], [6.314, 3.013, 18.73], [4.046, 1.637, 18.775], [8.033, 7.178, 18.718], [5.72, 5.788, 18.724], [7.51, 9.943, 18.706], [5.192, 8.558, 18.717], [6.901, 12.733, 18.744], [4.653, 11.319, 18.739], [7.183, 5.097, 21.173], [4.898, 3.712, 21.173], [7.754, 2.326, 21.173], [6.612, 7.867, 21.173], [4.326, 6.482, 21.173], [6.04, 10.637, 21.173], [8.897, 9.252, 21.173], [5.469, 13.407, 21.173], [8.326, 12.022, 21.173], [8.612, 4.404, 23.504], [6.326, 3.019, 23.504], [4.04, 1.634, 23.504], [8.04, 7.174, 23.504], [5.755, 5.789, 23.504], [7.469, 9.945, 23.504], [5.183, 8.56, 23.504], [6.897, 12.715, 23.504], [4.612, 11.33, 23.504]]}, "notes_on_the_results": {"warnings": ["The ceramic's top, from which the height is taken, is at its highest O, and 0.50 Å above the bare face's. Of the atoms in its outer 1 Å, 4 of 8 O have risen by 0.19 to 0.50 Å and 3 of 4 Al have risen by 0.17 to 0.60 Å. The rest have kept their heights within 0.1 Å.", "The film lies on a reconstruction that, when bare, is 0.44 J/m² above the other. The work to part assumes that the face has time to rebuild as it's bared, and would be 1.97 J/m² if it hadn't. A film that is laid cold may stay on the lower reconstruction, where it takes 1.10 J/m² to part.", "The face's reconstructions come from short searches, so the film or the bare face may prefer yet another.", "To fit the cell, the film's area is reduced by over 5%. The metal's surface energy is that strained film's. The comparison with measurements used unstrained ones, so it doesn't test this one.", "The work to part, the contact angle and any cap on the work of adhesion are the strained film's too. A thick film or a drop would shed the strain, and its values would need a less strained cell."], "why_null": "work_to_part_by_PET_MAD_J_per_m2 wasn't calculated for the slabs that give the work to part."}, "run_times": ["search of a film's placings with PET-MAD (100 atoms): 113 s on 16 vCPUs (AMD EPYC).", "r²SCAN+rVV10 relaxation of a slab, 5 runs (36 to 100 atoms): 49 to 348 s each on 16 vCPUs (AMD EPYC, Intel Xeon).", "r²SCAN+rVV10 single point of a bare slab, 2 runs (64 atoms): 27 to 51 s each on 16 vCPUs (Intel Xeon).", "r²SCAN+rVV10 single point of a bare film in the DFT code, 2 runs (36 atoms): 36 to 40 s each on 16 vCPUs (Intel Xeon).", "r²SCAN+rVV10 single point of a joined cell, 2 runs (100 atoms): 87 to 140 s each on 16 vCPUs (Intel Xeon).", "r²SCAN+rVV10 single point of a crystal (16 atoms): 6 s on 16 vCPUs (Intel Xeon).", "HSE06 single point of a crystal (16 atoms): 14 s on 16 vCPUs (Intel Xeon).", "search of a film's placings with PET-MAD (100 atoms): 76 s on 16 vCPUs (AMD EPYC).", "r²SCAN+rVV10 relaxation of a joined cell (100 atoms): 560 s on 16 vCPUs (Intel Xeon).", "r²SCAN+rVV10 relaxation of a bare slab, 2 runs (64 atoms): 86 to 453 s each on 16 vCPUs (Intel Xeon).", "r²SCAN+rVV10 relaxation of a bare film in the DFT code, 2 runs (36 atoms): 162 to 205 s each on 16 vCPUs (Intel Xeon).", "r²SCAN+rVV10 relaxation of a metal's crystal and slab, 2 runs (8 atoms): 12 to 18 s each on 16 vCPUs (AMD EPYC)."]}